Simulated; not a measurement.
{"formula": "RuBrCl6", "space_group": "C2/c", "property": "magnetic ground state among collinear orders", "method": {"name": "r²SCAN+rVV10", "program": "dft", "known_error": "On insulators without a U in our tests, it told rightly whether a magnet has a net moment or is an antiferromagnet in 124 of 135, missed measured ordered moments by 0.4 μB on average, and gave an order to 9 of 22 that really have none. Its competing phases and elements may have used any of our builds. Put on one zero, their energies agreed within 0.13 meV per atom in nine of ten, but about one magnetic run in fifty ended in another state."}, "notes": ["The moments are spins alone, and a site's is that within a sphere whose radius is about 0.4 of its atom's shortest bond. That holds only a third to three quarters of a 4d or 5d ion's spin.", "A label such as Cl1 counts that element's sites, in the structure's order.", "Without a U, the gap in r²SCAN+rVV10 of a compound with moments on an open d shell can be several times too narrow."], "caution": "Some of these results are doubtful; see the notes after them.", "values": {"magnetic_order": "antiferromagnetic", "kind_of_order_is_decided_in_this_method": true, "net_moment_μB_per_formula_unit": 0.0, "site_moments_μB": {"Ru": [1.57, -1.57], "Cl1": [0.16, -0.16], "Cl3": [0.18, -0.18]}, "list_of_orders": [{"order": "the ground state's order (spins opposed in all of the Ru–Ru pairs at 6.37 Å and all at 6.67 Å)", "energy_meV_per_magnetic_atom": -11.2}, {"order": "spins opposed in half of the Ru–Ru pairs at 6.37 Å and all at 6.67 Å", "energy_meV_per_magnetic_atom": -10.2}, {"order": "spins opposed in none of the Ru–Ru pairs at 6.37 Å and all at 6.67 Å", "energy_meV_per_magnetic_atom": -9.4}, {"order": "spins opposed in half of the Ru–Ru pairs at 6.37 Å and half at 6.67 Å", "energy_meV_per_magnetic_atom": -6.5}, {"order": "parallel spins", "energy_meV_per_magnetic_atom": 0}]}, "structure": {"cell": {"a": 9.822, "b": 8.967, "c": 10.231, "beta": 101.3}, "sites": [["Ru", "4c", 0.25, 0.25, 0], ["Br", "4e", 0, 0.5026, 0.25], ["Cl", "8f", 0.0376, 0.1836, 0.0381], ["Cl", "8f", 0.1706, 0.4984, 0.9517], ["Cl", "8f", 0.1843, 0.1787, 0.7845]], "relaxed_in": "r²SCAN+rVV10", "starting_structure": "a calculated one from the Alexandria database"}, "ground_state": {"method": "r²SCAN+rVV10", "program": "dft", "energy_above_hull_meV_per_atom": 42}, "notes_on_the_results": {"notes": ["By their coarse meshes of k-points, the list's energies can be several meV off.", "Spins are opposed in all of the Ru–Ru pairs at 6.36 Å and in all at 6.65 Å. The spins form alternating (100) layers, 4.8 Å apart. With its spins parallel, the net moment is 3.00 μB per formula unit, which counts the spin outside the spheres too.", "This is the lowest state found from 13 collinear starts. The list's distances and energies, per Ru, are from rougher runs with fewer k-points, on the structure relaxed from parallel spins. With the two compared states relaxed and with the full k-points, this state lies 11.6 meV per Ru below parallel spins. The list leaves out further states, from −1.6 up.", "The ground state leaves out spin–orbit coupling, which is strong on Ru, and can change or remove the moments, and with them the order and any gap."]}}